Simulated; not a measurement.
{"material": "amorphous Ge₁₉Te₇₃Se₈", "family": "infrared chalcogenide glasses", "design": {"base": "Te", "second": "Ge", "second_percent": 19, "third": "Se", "third_percent": 8, "fourth": null, "fourth_percent": 0}, "nominal_atomic_percent": {"Ge": 19.0, "Se": 8.0, "Te": 73.0}, "method": "One cell of this glass, which learned potentials quenched from the melt and DFT then relaxed. One cell's values scatter about the glass's. The melts were cooled under a load, which was chosen to bring six trial glasses near their measured densities. So fast a quench leaves more disorder than a real glass has, and the composition may really crystallise or unmix. VASP then calculated the cells in r²SCAN+rVV10 at one k-point, without spin. A cell counts as relaxed if no force is over 0.15 eV/Å. A learned potential proposes how the ions follow a strain or a field, and directions in which it slides are pinned. That can leave one cell's modulus a fifth too high. The moduli are Voigt's averages, an upper bound. Neighbours are counted within 0.4 Å of the sum of their covalent radii but not across four-membered rings, and their means are over the atoms. The mean bond length averages each kind of bond's median. The formation energy is from the elements' crystals and molecules, whose runs had their own cutoff and k-meshes, with no correction. The electrons' responses are plain r²SCAN's. The spectrum is of independent electrons on a finer mesh, with the empty bands raised by HSE06's shift. Tauc's line is fitted where α is 100,000 to 400,000 per cm. The index is at 1550 nm, from that spectrum alone. The index leaves out the defects' absorption, below the Tauc gap or under 0.25 eV in r²SCAN. A nearly gapless cell's index can be a fifth from the others'.", "check_against_measurements": {"summary": "Against measurements on chalcogenide films and glasses, this method's mean error, and its root-mean-square error in a change, were: density 3% low and 4% (32 cases, and 1 with no value); Young's modulus 14% low and 20% (32 cases); index 7% high and 11% (18 cases); dielectric constant κ 4% high and 24% (8 cases, and 2 with no value); Tauc gap 22% low and 29% (27 cases). Over amorphous materials of all sorts, they were 1% high and 2% for 50 bond lengths, and 1% high and 13% for 53 coordination numbers. Between like materials the Tauc gap did no better than predicting no change. There were too few cases to judge dielectric constant κ. No formation energy or thermal conductivity was compared.", "properties": {"density": {"bar": "met", "least_change_taken_as_resolved": "10%"}, "Young's modulus": {"bar": "missed, with an error in a change of 20%, against a bar of 13% and 44% for predicting no change", "least_change_taken_as_resolved": "22%"}, "refractive index": {"bar": "missed, with an error in a change of 11%, against a bar of 3.5% and 22% for predicting no change", "least_change_taken_as_resolved": "13%"}, "mean bond length": {"bar": "missed, with an error in a change of 2.7% among films, against a bar of 2% and 22% for predicting no change", "least_change_taken_as_resolved": "4%"}, "mean coordination number": {"bar": "missed, with an error in a change of 13% (15% among films), against a bar of 10% and 69% for predicting no change", "least_change_taken_as_resolved": "17%"}}, "failed": {"Tauc gap, between like materials": "an error in a change of 29%, against a bar of 9% and 24% for predicting no change"}}, "atoms_in_the_cell": {"Ge": 19, "Se": 8, "Te": 73}, "density_g_per_cm3": 5.288, "youngs_modulus_gpa": 16.165, "mean_coordination": 2.48, "mean_bond_length_angstrom": 2.677, "formation_energy_ev_per_atom": 0.046, "refractive_index": 4.079, "tauc_gap_ev": 0.711, "bulk_modulus_gpa": 13.59, "shear_modulus_gpa": 6.209, "electronic_dielectric_constant": 14.366, "hse06_gap_between_levels_at_gamma_ev": 0.822, "failures": [], "structure_from_the_learned_potential": {"cubic_cell_side_angstrom": 15.076, "positions_angstrom": {"Ge": [[10.744, 1.803, 2.371], [9.369, 6.874, 3.586], [3.601, 9.948, 5.167], [9.654, 8.714, 10.562], [8.214, 14.639, 2.332], [14.504, 14.286, 13.38], [2.595, 0.564, 7.03], [14.103, 2.17, 11.957], [8.297, 4.485, 6.39], [5.158, 11.763, 7.826], [7.126, 14.023, 12.991], [13.271, 11.729, 4.753], [11.177, 9.92, 3.321], [14.826, 14.5, 6.149], [1.787, 3.565, 9.471], [4.646, 10.612, 11.251], [5.651, 2.265, 12.9], [12.253, 5.296, 9.594], [4.401, 8.128, 8.238]], "Se": [[7.595, 5.489, 4.366], [3.464, 11.806, 9.572], [11.105, 12.236, 3.849], [4.415, 12.163, 5.624], [14.965, 13.249, 4.092], [9.929, 8.732, 4.981], [13.57, 9.646, 3.618], [1.425, 13.63, 7.592]], "Te": [[10.345, 14.865, 0.777], [3.729, 1.826, 9.091], [5.684, 8.388, 4.769], [6.552, 2.627, 6.989], [0.872, 12.925, 11.693], [13.353, 10.797, 0.305], [8.14, 10.119, 13.273], [14.62, 1.482, 1.207], [13.906, 7.246, 0.865], [12.375, 0.249, 12.298], [8.993, 1.215, 4.21], [9.418, 11.659, 7.537], [3.538, 10.975, 13.599], [8.618, 0.509, 11.223], [4.684, 3.112, 4.94], [10.395, 4.024, 1.054], [2.208, 10.071, 2.972], [10.781, 3.743, 6.116], [13.812, 4.677, 7.343], [14.651, 2.168, 9.393], [4.584, 5.611, 7.62], [6.641, 5.495, 15.017], [8.066, 6.006, 8.548], [10.678, 11.16, 10.005], [4.792, 8.64, 14.502], [4.412, 6.783, 2.926], [3.793, 0.289, 0.665], [0.037, 4.803, 0.637], [13.728, 6.897, 5.627], [10.908, 2.951, 8.802], [8.565, 14.232, 7.536], [8.114, 1.736, 13.693], [5.868, 11.79, 1.041], [2.147, 4.866, 11.746], [6.582, 9.574, 7.805], [0.627, 1.865, 5.863], [13.238, 11.559, 7.332], [6.115, 13.954, 8.851], [13.533, 8.486, 7.862], [1.46, 8.875, 10.85], [4.652, 14.976, 12.457], [1.124, 1.271, 13.272], [10.094, 5.592, 12.404], [1.875, 6.877, 4.11], [5.36, 3.849, 10.875], [4.477, 3.666, 14.766], [7.639, 12.225, 3.097], [12.491, 14.332, 7.186], [7.07, 11.703, 11.19], [8.14, 3.344, 9.846], [14.896, 6.37, 11.559], [9.583, 12.4, 13.955], [11.493, 8.025, 12.421], [3.354, 12.446, 2.1], [14.302, 13.677, 0.844], [11.532, 5.449, 3.125], [2.672, 6.809, 14.676], [2.152, 0.856, 2.981], [10.675, 9.147, 0.879], [8.208, 7.955, 1.529], [4.526, 8.013, 10.856], [7.499, 6.617, 12.579], [14.437, 10.729, 10.881], [12.135, 11.569, 13.0], [0.772, 8.897, 14.776], [1.223, 4.409, 3.224], [4.328, 0.357, 4.894], [2.212, 9.178, 7.246], [13.062, 1.734, 3.528], [13.235, 4.362, 12.988], [10.814, 7.317, 8.338], [1.739, 5.296, 7.52], [6.246, 1.224, 1.688]]}}, "structure_relaxed_by_dft": {"cubic_cell_side_angstrom": 15.264, "positions_angstrom": {"Ge": [[10.922, 1.691, 2.375], [9.493, 6.815, 3.41], [3.557, 10.057, 5.181], [9.94, 8.742, 10.855], [8.185, 15.011, 2.34], [0.209, 14.841, 13.495], [2.648, 0.483, 7.077], [14.578, 2.348, 12.065], [8.471, 4.512, 6.271], [5.258, 11.748, 7.867], [7.517, 14.324, 12.895], [13.331, 11.836, 4.975], [11.335, 9.917, 3.458], [15.004, 14.65, 6.159], [2.001, 3.53, 9.393], [4.447, 10.765, 11.327], [5.704, 2.269, 13.028], [12.748, 5.378, 9.531], [4.238, 8.157, 8.444]], "Se": [[7.715, 5.449, 4.216], [3.499, 11.983, 9.501], [11.094, 12.185, 4.181], [4.531, 12.193, 5.669], [14.873, 13.431, 4.107], [10.027, 8.57, 4.945], [13.723, 9.748, 3.85], [1.465, 13.692, 7.479]], "Te": [[10.334, 14.978, 0.771], [3.963, 1.773, 9.067], [5.49, 8.408, 4.518], [6.697, 2.738, 7.068], [1.314, 13.404, 11.636], [13.303, 11.08, 0.399], [7.963, 10.013, 13.453], [14.844, 1.567, 1.172], [13.858, 7.149, 1.0], [13.067, 0.346, 12.759], [9.145, 1.29, 4.255], [9.716, 11.193, 7.887], [3.139, 11.307, 13.531], [8.952, 0.819, 11.251], [4.854, 3.061, 5.003], [10.599, 3.86, 0.922], [2.028, 10.283, 3.099], [10.976, 3.746, 5.976], [14.063, 4.712, 7.196], [14.997, 2.181, 9.5], [4.682, 5.687, 7.78], [6.627, 5.553, 0.061], [8.354, 6.118, 8.34], [10.732, 11.343, 10.511], [4.716, 9.169, 14.568], [3.861, 6.883, 2.905], [3.945, 0.13, 0.683], [0.214, 4.866, 0.727], [13.705, 7.043, 5.661], [11.141, 3.239, 8.734], [8.896, 13.723, 7.293], [8.18, 1.727, 13.817], [6.028, 11.425, 1.643], [2.538, 4.83, 11.625], [6.476, 9.433, 7.859], [0.688, 1.808, 5.909], [13.569, 11.787, 7.591], [6.494, 13.873, 8.693], [14.16, 8.615, 8.738], [14.676, 9.556, 11.315], [4.894, 15.059, 12.677], [1.526, 1.841, 13.371], [10.055, 5.631, 12.622], [1.062, 7.053, 4.453], [5.507, 3.781, 10.926], [4.466, 3.779, 14.796], [7.508, 12.81, 3.515], [12.745, 14.446, 7.416], [6.973, 11.614, 11.351], [8.428, 3.549, 9.767], [15.23, 6.013, 11.288], [9.208, 12.023, 14.969], [11.561, 7.939, 12.848], [3.487, 12.438, 2.084], [0.318, 14.057, 0.685], [11.707, 5.398, 2.928], [2.746, 7.261, 0.047], [2.39, 0.9, 3.017], [11.145, 9.15, 0.94], [8.4, 7.888, 1.372], [4.079, 8.197, 11.045], [7.432, 6.494, 12.831], [14.056, 12.245, 11.035], [11.669, 12.133, 13.621], [0.518, 9.058, 15.193], [1.146, 4.546, 3.37], [4.43, 0.335, 4.876], [2.171, 9.235, 7.211], [13.295, 1.707, 3.461], [13.626, 4.57, 13.036], [11.433, 7.652, 8.627], [1.871, 5.233, 7.411], [6.331, 1.411, 1.414]]}}, "run_times": ["melt and quench on a learned NEP in LAMMPS, and an anneal on PET-MAD-S 1.6, 6 runs (100 atoms): 1,108 to 1,295 s each on 4 vCPUs (AMD EPYC).", "r²SCAN+rVV10 relaxation in VASP, 6 runs (100 atoms): 608 to 2,190 s each on 16 vCPUs (AMD EPYC, Intel Xeon).", "r²SCAN response to a field in VASP, with no result, 2 runs: 103 to 4,425 s each on 16 vCPUs (AMD EPYC, Intel Xeon).", "r²SCAN+rVV10 elastic constants in VASP, 5 runs (100 atoms): 916 to 1,408 s each on 16 vCPUs (AMD EPYC, Intel Xeon).", "HSE06 levels in VASP, 3 runs (100 atoms): 209 to 375 s each on 16 vCPUs (AMD EPYC, Intel Xeon).", "r²SCAN optical spectrum in VASP, 3 runs (100 atoms): 430 to 522 s each on 16 vCPUs (Intel Xeon).", "r²SCAN response to a field in VASP (100 atoms): 1,775 s on 16 vCPUs (Intel Xeon).", "r²SCAN+rVV10 force constants in VASP (100 atoms): 620 s on 16 vCPUs (AMD EPYC)."]}